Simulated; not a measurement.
{"formula": "Bi2MoO6", "space_group": "Pca2_1", "property": "surface energy and band edges", "of": {"face": "(1 0 0)", "termination": "O (out of 3 O), with 2 O (out of 3 O) at 0.23 Å and O at 0.44 Å beneath it as cut"}, "method": {"name": "r²SCAN on a slab, with HSE06 for the band edges that are marked so", "program": "dft", "known_error": "In our tests on ten faces, ionisation energies were on average 0.4 eV off in HSE06 and 0.8 in r²SCAN, and up to 1.1 and 1.7 too low (MgO), and seven faces' affinities 0.3 and 0.4 eV off on average, and up to 0.9 and 1.2; the surface energy is untested."}, "notes": ["The cut isn't flat, but goes round some atoms.", "The slab is bare and stoichiometric. A learned potential (PET-OMat) chose its cut and starting positions, from which r²SCAN relaxed it, with its middle held. A reconstruction may have been missed."], "caution": "Some of these results are doubtful; see the notes after them.", "values": {"surface_energy_J_per_m2": 0.7, "ionisation_energy_eV": 7.26, "electron_affinity_eV": 4.87, "ionisation_energy_hse06_eV": 7.82, "electron_affinity_hse06_eV": 4.61, "gap_at_face_eV": 2.39, "tensile_surface_stress_averaged_over_directions_N_per_m": 0.3, "outer_atoms_move_out_from_slab_middle_A": {"O": -0.23}}, "structure": {"cell": {"a": 5.54, "b": 16.318, "c": 5.551}, "sites": [["Bi", "4a", 0.0256, 0.0772, 0.0126], ["Bi", "4a", 0.0234, 0.5771, 0.5], ["Mo", "4a", 0.0073, 0.7496, 0.9806], ["O", "4a", 0.0723, 0.6431, 0.8836], ["O", "4a", 0.0816, 0.1445, 0.4004], ["O", "4a", 0.1973, 0.272, 0.7145], ["O", "4a", 0.2228, 0.7713, 0.6375], ["O", "4a", 0.2352, -0.0003, 0.7257], ["O", "4a", 0.2356, 0.4997, 0.211]], "relaxed_in": "r²SCAN", "starting_structure": "a measured one from the Crystallography Open Database", "slab": {"atoms": 108, "thickness_A": 16.6, "surface_cell": {"a": 5.55, "b": 16.32, "gamma": 90.0}}}, "ground_state": {"method": "r²SCAN", "program": "dft", "energy_above_hull_meV_per_atom": 0, "magnetic_order": "none"}, "notes_on_the_results": {"notes": ["The surface stress isn't converged with thickness: a thinner slab gives 0.7 N/m.", "The cut breaks 13.2 Bi–O (2.18 to 2.59 Å) and 4.4 Mo–O (2.28 to 2.29 Å) bonds per nm², besides 2.2 Bi–O (2.91 Å) contacts, for the two new faces together.", "The values leave out spin–orbit coupling, which takes the crystal's gap from 2.39 to 2.39 eV, and can move both band edges.", "Another cut of this face gives 0.58 J/m².", "The remaining notes are on the crystal's structure and ground state.", "Only estimates put some other structures of this formula higher, so one may still be lower. They rest partly on a stored DFT result in the DFT code's r²SCAN+rVV10, shifted by a fit to the scale of the DFT code's r²SCAN, and partly on a structure that a learned potential relaxed, and DFT didn't.", "Without spin–orbit coupling, a wide gap in r²SCAN of an oxide of Bi is typically within about 10% of the measured edge of absorption."]}, "run_times": {"this_property": ["The learned potential PET-OMat, first guess at the structure, which DFT may not use (36 atoms): 16 s on 4 vCPUs (AMD EPYC).", "The learned potential PET-OMat, screening and relaxations of candidate slabs, 6 runs: from 2.6 min (at most 128 atoms, 1 face) to 15 min (at most 128 atoms, 12 faces) on 16 vCPUs (AMD EPYC), summing to 35 min.", "r²SCAN relaxation in a fixed cell, 6 runs (3 k-points, cell with vacuum): from 46 s (72 atoms, 9 steps) to 1.8 min (108 atoms, 9 steps) on 16 vCPUs, summing to 7.7 min.", "r²SCAN single point, 15 runs: from 22 s (72 atoms, 3 k-points, cell with vacuum) to 16 min (180 atoms, 28 k-points, cell with vacuum) on 16 vCPUs, summing to 42 min.", "r²SCAN single point, 4 runs (36 atoms): from 40 s (40 k-points) to 1.7 min (42 k-points) on 4 vCPUs, summing to 5.2 min.", "r²SCAN single point with band energies, 3 runs (108 atoms, 8 k-points, cell with vacuum): from 3.1 min (bands at 22 k-points) to 3.2 min (bands at 18 k-points) on 16 vCPUs (AMD EPYC), summing to 9.5 min.", "r²SCAN single point with band energies (36 atoms, 18 k-points, bands at 1 k-point): 19 s on 4 vCPUs (AMD EPYC).", "HSE06 single point with band energies (36 atoms, 18 k-points, bands at 2 k-points): 87 s on 16 vCPUs (AMD EPYC).", "HSE06 single point (72 atoms, 3 k-points, cell with vacuum): 10 min on 32 vCPUs (AMD EPYC).", "HSE06 single point, 2 runs (72 atoms, 3 k-points, cell with vacuum): 25 to 29 min each on 16 vCPUs (AMD EPYC).", "Together these used 46 vCPU-hours.", "These runs were for 5 cuts of its faces together."]}}